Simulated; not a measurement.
{"formula": "Rb6IBr5", "space_group": "C2/m", "property": "effective masses", "method": {"name": "r²SCAN+rVV10 without spin–orbit coupling or phonons, as the bare bands' conductivity masses, averaged over each edge's carriers at 300 K", "program": "The DFT code and BoltzTraP2 26.3.1", "known_error": "We have no test on bands as narrow as its holes', whose masses depend strongly on the functional, and whose real carriers often hop as small polarons, while in our tests the electrons' masses of 12 semiconductors were 8% off HSE06's."}, "notes": ["A carrier's mass is the harmonic mean over directions.", "The distance to the next band is the least at one k-point, among the states within 0.1 eV of the edge.", "A density-of-states mass gives the effective density of states at 300 K, and can lie under the conductivity mass where a band isn't parabolic.", "Spin–orbit coupling on its heavy atoms can change the masses markedly.", "The remaining notes are on the crystal's structure and ground state.", "The gap of a halide in r²SCAN+rVV10 is typically 25 to 35% too narrow, by our tests.", "With spin–orbit coupling a gap in r²SCAN+rVV10 is usually too narrow, so it needn't be nearer the real one than the gap without."], "structure": {"cell": {"a": 8.484, "b": 14.69, "c": 8.481, "beta": 109.51}, "sites": [["Rb", "4i", 0.2596, 0, 0.7449], ["Rb", "8j", 0.2421, 0.3276, 0.7439], ["I", "2a", 0, 0, 0], ["Br", "2d", 0, 0.5, 0.5], ["Br", "4g", 0, 0.3328, 0], ["Br", "4h", 0, 0.1631, 0.5]], "relaxed_in": "r²SCAN+rVV10", "starting_structure": "a calculated one from the Alexandria database"}, "values": {"electron_mass_mₑ": 0.38, "electron_density_of_states_mass_mₑ": 0.37, "effective_density_of_conduction_states_at_300_K_per_cm3": 5.7e+18, "conduction_bottom_at": "Γ", "distance_to_the_next_conduction_band_eV": 1.76, "hole_mass_mₑ": 9.6, "hole_masses_by_direction_mₑ": {"at 3° from the normal to the ab plane": 7.6, "at 3° from a": 10, "along b": 12}, "hole_density_of_states_mass_mₑ": 8.4, "effective_density_of_valence_states_at_300_K_per_cm3": 6.1e+20, "valence_top_at": "Γ", "distance_to_the_next_valence_band_eV": 0.0}, "ground_state": {"method": "r²SCAN+rVV10", "program": "dft", "energy_above_hull_meV_per_atom": 7, "magnetic_order": "none"}, "run_times": {"this_property": ["r²SCAN+rVV10 single point with band energies, 5 runs (12 atoms, 3×3×3 k-mesh): from 7 s (bands at 39 k-points) to 58 s (bands at 320 k-points) on 16 vCPUs, summing to 2.1 min.", "BoltzTraP2, band interpolation and Boltzmann transport (12 atoms, 8 bands, 326 irreducible k-points): 5 s on 4 vCPUs (AMD EPYC).", "Together these used 34 vCPU-minutes."]}}